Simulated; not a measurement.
{"formula": "Na2PbNp3S8", "space_group": "R3m", "property": "Bader charges", "method": {"name": "r²SCAN+rVV10, with Bader's analysis of the density", "program": "our DFT code", "known_error": "In our tests on over 100 crystals, our DFT code's and VASP's mean charges of an element differed by 0.01 e in the median, and by about 0.3 e at most, in perchlorates, where our DFT code's match a calculation with all the electrons."}, "notes": ["Sites are numbered by element in the order of the structure's list, and are given only where an element's atoms differ by 0.05 e or more.", "A Bader charge is not an oxidation state: in a salt it's usually smaller, and in an alloy it also counts how the atoms share the space.", "Our own script averages the atoms' charges, and gives any maximum of the density on a bond between two like atoms of a non-metal or metalloid to those atoms.", "The values leave out spin–orbit coupling.", "The remaining notes are on the crystal's structure and ground state.", "A partly filled 5f shell has several states in r²SCAN, and a calculation can end in one that is up to 0.1 eV per atom above the lowest, with another gap and another ranking of the magnetic orders.", "The ground state's moments on neptunium are the spins alone, without the orbital moments that spin–orbit coupling brings. The real moments on neptunium, and their order, may be quite different, or they may vanish.", "r²SCAN puts the filled 5f levels of neptunium too high and the empty ones too low, so the real gap may be much wider than r²SCAN's.", "With spin–orbit coupling a gap in r²SCAN+rVV10 is usually too narrow, so it needn't be nearer the real one than the gap without.", "r²SCAN+rVV10 can choose the wrong magnetic order, or give one to a crystal that really has none."], "structure": {"cell": {"a": 8.178, "c": 20.048}, "sites": [["Na", "3a", 0, 0, 0], ["Na", "3a", 0, 0, 0.3764], ["Pb", "3a", 0, 0, 0.6143], ["Np", "9b", 0.1689, 0.8311, 0.8293], ["S", "3a", 0, 0, 0.2356], ["S", "3a", 0, 0, 0.7599], ["S", "9b", 0.1533, 0.8467, 0.0928], ["S", "9b", 0.1838, 0.8162, 0.5697]], "relaxed_in": "r²SCAN+rVV10", "starting_structure": "a calculated one from the Alexandria database"}, "values": {"mean_charges_e": {"Na": 0.86, "Pb": 1.12, "Np": 2.06, "S": -1.13}, "charges_of_unlike_sites_e": {"S1": -1.17, "S2": -1.12, "S3": -1.15, "S4": -1.09}, "mean_basin_volumes_Å3": {"Na": 9.9, "Pb": 30.2, "Np": 19.5, "S": 34.5}}, "ground_state": {"method": "r²SCAN+rVV10", "program": "our DFT code", "energy_above_hull_meV_per_atom": 100, "magnetic_order": "antiferromagnetic"}, "run_times": {"this_property": ["Our DFT code, r²SCAN+rVV10 single point with Bader charges (28 atoms, 64 k-points, spin-polarised): 12 min on 16 vCPUs (AMD EPYC)."]}}